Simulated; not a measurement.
{"formula": "MnGeO", "space_group": "P1", "property": "band gap", "method": {"name": "HSE06, without phonons or spin–orbit coupling", "program": "dft", "known_error": "In our tests HSE06 left no gap in two magnets that are measured to have one of about 1 eV or more."}, "notes": ["The calculation keeps the crystal's symmetry, so it could miss a gap that needs orbitals or charges to order, or atoms to pair.", "The remaining notes are on the crystal's structure and ground state.", "Without a U, r²SCAN can turn an insulating oxide or halide with moments into a metal.", "r²SCAN can give a metal moments that are too large, or that the real one lacks, and can choose the wrong order.", "r²SCAN's large moments on Mn made several metals' volumes over 5% too large in our tests."], "caution": "The crystal's structure or ground state is in some doubt; see the notes after the results.", "values": {"band_gap_eV": 0.0}, "structure": {"cell": {"a": 2.909, "b": 5.339, "c": 6.377, "alpha": 111.16, "beta": 91.13, "gamma": 104.53}, "sites": [["Mn", "1a", 0, 0, 0], ["Mn", "1a", 0.2824, 0.5795, 0.2205], ["Ge", "1a", 0.2257, 0.4785, 0.6322], ["Ge", "1a", 0.9628, 0.9368, 0.5538], ["O", "1a", 0.3478, 0.6971, 0.9466], ["O", "1a", 0.6434, 0.2934, 0.1195]], "relaxed_in": "r²SCAN", "starting_structure": "a calculated one from the Alexandria database"}, "ground_state": {"method": "r²SCAN", "program": "dft", "energy_above_hull_meV_per_atom": 285, "band_gap_eV": 0.0, "magnetic_order": "antiferromagnetic"}, "notes_on_the_results": {"notes": ["The remaining notes are on the crystal's structure and ground state.", "The crystal's relaxation began in space group Cm with 6 atoms in the primitive cell, and didn't keep that symmetry."]}, "run_times": {"this_property": ["HSE06 single point with band energies, 2 runs (12 atoms, 100 k-points, bands at 18 k-points, spin-polarised): 78 to 90 s each on 16 vCPUs (AMD EPYC).", "PBEsol+U single point, 2 runs (12 atoms, 18 k-points, spin-polarised): 6 to 7 s each on 4 vCPUs (AMD EPYC).", "PBEsol+U search for the lowest filling of the orbitals (12 atoms, 18 k-points, spin-polarised, light settings): 9 s on 4 vCPUs (AMD EPYC).", "Together these used 46 vCPU-minutes."]}}